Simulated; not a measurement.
{"formula": "Ca2Pt4GaSn3", "space_group": "P-4m2", "property": "optical response and colour of a metal", "method": {"name": "r²SCAN", "program": "dft", "known_error": "In our tests on 21 metals, its reflectance near 633 nm missed the measured one by 4 percentage points in the median, but by 19 to 28 in copper, TiN and AuAl₂, and in an earlier test by 38 in VN."}, "notes": ["The spectrum is that of independent particles, without local fields or spin–orbit coupling. The free electrons' damping isn't calculated, but taken as 0.1 eV. The transitions between bands are smeared by 0.1 eV, and their lifetimes, which would smooth peaks and dips, are left out.", "A reflectance is a flat surface's at normal incidence, and the colour is that of its mirror reflection in daylight. They and ε are means over polarisations. The film is free-standing and has that mean ε, and the sunlight is AM1.5G. The sphere is far smaller than the wavelength, and a value for a range is a mean over photon energy.", "The lowest plasmon is taken as the first energy at which ε₁ rises through zero with an ε₂ under 2, or under 5 if that zero is sharp. The strongest peak of energy loss can lie far higher. Over 8 eV ε₁ often grazes zero, so the plasmon can be many eV wide, and another zero could have counted. Its energy hasn't been tested against measurement."], "structure": {"cell": {"a": 4.426, "c": 10.936}, "sites": [["Ca", "2g", 0, 0.5, 0.2537], ["Pt", "1a", 0, 0, 0], ["Pt", "1b", 0.5, 0.5, 0], ["Pt", "2g", 0, 0.5, 0.6284], ["Ga", "1c", 0.5, 0.5, 0.5], ["Sn", "1d", 0, 0, 0.5], ["Sn", "2g", 0, 0.5, 0.8665]], "relaxed_in": "r²SCAN", "starting_structure": "a calculated one from the Alexandria database"}, "values": {"unscreened_plasma_energy_of_free_electrons_eV": 4.67, "least_unscreened_plasma_energy_over_polarisations_eV": 2.56, "polarisation_of_plasmon_and_onset": "across c", "lowest_plasmon_eV": 12.85, "interband_onset_eV": null, "reflectance_percent": {"450 nm": 46, "550 nm": 63, "633 nm": 64, "650 nm": 66}, "permittivity_at_633_nm": {"ε1": -9.5, "ε2": 12}, "interband_ε2": {"0.5 eV": 89, "0.75 eV": 62, "1 eV": 35, "1.25 eV": 24, "1.5 eV": 18, "2 eV": 11, "3 eV": 6.1, "5 eV": 6.5}, "plasmonic_quality_−ε1/ε2_at_633_nm": 0.8, "colour_CIELAB": {"L*": 83, "a*": -3, "b*": 15, "C*": 15}, "sunlight_absorbed_by_an_opaque_piece_percent": 34, "daylight_through_a_10_nm_film_percent": 39, "width_of_hyperbolic_range_eV": 0.0, "absorption_of_a_small_sphere_in_water_um2_per_um3": {"400 to 700 nm": 30, "700 to 1350 nm": 5.0}, "mean_interband_ε2_from_800_to_2500_nm": 41}, "ground_state": {"method": "r²SCAN", "program": "dft", "energy_above_hull_meV_per_atom": 60, "magnetic_order": "none"}, "notes_on_the_results": {"notes": ["The free electrons' plasma energy is 4.67 eV (5.4 across c and 2.6 along c). The plasmon is given for light polarised across c, where the crystal conducts best. That polarisation's ε₁ first rises through zero at 3.67 eV, but with an ε₂ of 6.3 that is too damped to count as a plasmon. The lowest zero that is sharp, or has little loss, is the plasmon at 12.85 eV. By axis, the lowest plasmons are: none under 8 eV (a zero at 3.67 eV is too damped) across c and 3.02 eV (a zero at 0.14 eV is too damped) along c.", "For light polarised across c, the ε₂ of the transitions between bands is already over 1 at 0.3 eV, the lowest energy that is looked at, so no onset is given. A clear window, in which it stays under 1 just above the plasmon, is looked for only where the plasmon lies under 5 eV.", "At 633 nm, by axis, ε is −6.0 + 12i across c and −16 + 11i along c. Depending on the polarisation, it reflects 58% across c and 77% along c, a contrast of 20 points by the unrounded values.", "Between 0.5 and 5 eV, a small sphere of it in water absorbs with its most prominent peak at 2.73 eV, where its cross-section for each volume is 48 μm² per μm³ and ε is −3.0 + 3.9i for the polarisation that absorbs most. By 5 eV that cross-section has risen further, to 63. The sphere's plasmon needs ε₁ near −3.5 and a small ε₂.", "From 4.74 eV to 6.25 eV, ε₁ is negative for one polarisation and positive for another, and that is the widest of several such stretches. But to count as hyperbolic it has to be larger in size than ε₂ in both, and no such range is 0.05 eV wide. Within that stretch it comes nearest at 5.72 eV, where ε is 0.64 + 5.6i across c and −1.7 + 5.7i along c."]}, "run_times": {"this_property": ["r²SCAN single point with independent-particle optics (10 atoms, 294 k-points, 147-point k-mesh for the optics, 169 bands, k·p interpolation between the k-points): 1.8 min on 4 vCPUs (AMD EPYC)."]}}